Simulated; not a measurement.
{"formula": "YbFeO4", "space_group": "I4_1/amd", "property": "relaxed structure and formation energy", "method": {"name": "r²SCAN+U (U = 2.5 eV on Fe)", "program": "dft", "known_error": "On oxides and halides with a U in our tests, it missed measured formation enthalpies by 0.03 eV per atom and volumes by 1% on average."}, "notes": ["The values with spin–orbit coupling rest on a further run, with no atom moved and the spins started along c. All the others leave it out.", "The hull is built from a list of measured and predicted phases of these elements, in the same method. Most of those were relaxed by a learned potential and then loosely by DFT, which in a few left the potential's cell as it was.", "The energies of the metals with a U, and of O₂, F₂ and Cl₂, each have a shift that is fitted to measured formation enthalpies.", "The formation energy is relative to fcc Yb, Fe's fitted energy and O₂'s fitted energy.", "Our list of phases has no other structure of this formula, so none was compared.", "r²SCAN binds trivalent Yb too weakly, by about 0.6 eV for each Yb atom beyond its usual error, and divalent YbCl₂ by 0.4, in our tests against measurement. It also puts Yb's filled 4f levels too high, which narrows the gap of a compound of divalent Yb or closes it.", "r²SCAN+U can choose the wrong magnetic order, or give one to a crystal that really has none."], "caution": "Some of these results are doubtful; see the notes after them.", "values": {"formation_energy_eV_per_atom": -1.981, "energy_above_hull_meV_per_atom": 227, "band_gap_eV": 0.0, "states_at_fermi_level_per_eV_per_atom": 0.07, "unenhanced_sommerfeld_coefficient_mJ_per_K2_per_mol_of_atoms": 0.17, "density_g_per_cm3": 6.37, "volume_Å3_per_atom": 12.73, "magnetic_order": "ferrimagnetic", "kind_of_order_is_decided_in_this_method": true, "net_moment_μB_per_formula_unit": 2.0, "formation_energy_with_spin_orbit_eV_per_atom": -1.985, "band_gap_with_spin_orbit_eV": 0.0, "states_at_fermi_level_with_spin_orbit_per_eV_per_atom": 1.0, "dimensions_of_bonding": 3, "is_polar": false, "nearest_neighbours_Å": {"Fe–O": 1.71, "Yb–O": 2.28}, "neighbours": {"Yb": "8 O (4 at 2.28 and 4 at 2.33 Å)", "Fe": "4 O at 1.71 Å [FeO₄ tetrahedron, angles 93 to 118°]", "O": "1 Fe at 1.71 Å and 2 Yb at 2.28 and 2.33 Å"}, "shortest_distances_of_other_pairs_Å": {"Yb–Fe": 3.15, "Yb–Yb": 3.82, "Fe–Fe": 3.82}, "lowest_mixture_of_other_formulas": [{"formula": "YbFeO3", "space_group": "P6_3cm", "share_of_atoms": 0.833, "formation_energy_eV_per_atom": -2.649, "structure_is_by_analogy": true}, {"formula": "O2", "share_of_atoms": 0.167}], "energy_above_that_mixture_meV_per_atom": 227}, "structure": {"origin_choice": 2, "cell": {"a": 6.968, "c": 6.291}, "sites": [["Yb", "4a", 0, 0.75, 0.125], ["Fe", "4b", 0, 0.25, 0.375], ["O", "16h", 0, 0.0717, 0.1878]], "relaxed_in": "r²SCAN+U (U = 2.5 eV on Fe)", "before_relaxation": {"source": "a guess, made by putting other elements into a known structure and scaling its cell", "space_group": "I4_1/amd", "origin_choice": 2, "cell": {"a": 7.234, "c": 6.203}, "sites": [["Yb", "4a", 0, 0.75, 0.125], ["Fe", "4b", 0, 0.25, 0.375], ["O", "16h", 0, 0.069, 0.2102]]}}, "notes_on_the_results": {"notes": ["DFT reaches this structure both by itself and after a learned potential has taken the relaxation's first steps. No distortion of lower symmetry was looked for, except any that an order of spins or orbitals brings, so the crystal may be unstable against one.", "The states at the Fermi level are averaged over about 0.1 eV. Its bands overlap so little that this average may be what gives it most of them, so they and the Sommerfeld coefficient are only rough.", "Through its 8 O, Yb shares edges with 4 Yb and 2 Fe, and corners with 4 Fe. Through its 4 O, Fe shares edges with 2 Yb, and corners with 4 Yb.", "The YbFeO₃ in the mixture lies 17 meV per atom below a measured form, which is in space group Pnma (COD 2107089).", "Occupations of the d shells' natural orbitals, out of 1 for each spin, with U = 2.5 eV on Fe: Fe, majority 0.99 × 2, 0.97, 0.67 × 2 and minority 0.41 × 2, 0.31, 0.28, 0.24.", "The electrons with a U may settle in several states, and this is the lowest that a search found in this cell.", "Any gap is under 0.05 eV, as the valence and conduction bands touch or nearly do.", "With spin–orbit coupling it has no gap, as the valence and conduction bands, of both spins together, overlap by at least 0.07 eV. Without it there is none, as they touch. Spin–orbit coupling's change in the states at the Fermi level is so large that it may come from a sharp peak in the density of states, and is then unreliable.", "The crystal comes out as a metal with its U, which suits insulators: a U favours moments, and an order of charges or orbitals that would open a gap can be missed."]}, "run_times": {"relaxation_and_ground_state": ["The learned potential PET-OMat, first guess at the structure, which DFT may not use (12 atoms): 10 s on 4 vCPUs (Intel Xeon).", "r²SCAN+U single point, 36 runs (12 atoms): from 13 s (32 k-points, spin-polarised, light settings) to 8.4 min (5×5×5 k-mesh, spin-polarised, light settings) on 4 vCPUs, summing to 68 min.", "r²SCAN+U single point, 13 runs (spin-polarised): from 44 s (12 atoms, 576 k-points) to 9.5 min (24 atoms, 64 k-points, light settings) on 16 vCPUs (Intel Xeon), summing to 38 min.", "r²SCAN+U search for the lowest filling of the orbitals, 4 runs (12 atoms, 3×3×3 k-mesh, spin-polarised, light settings): 26 s to 22 min each on 4 vCPUs (Intel Xeon), summing to 44 min.", "r²SCAN+U relaxation, 5 runs (12 atoms, spin-polarised): from 67 s (5×5×5 k-mesh, 6 steps) to 4.6 min (256 k-points, 10 steps) on 16 vCPUs (Intel Xeon), summing to 14 min.", "r²SCAN+U single point with band energies, 4 runs (12 atoms, 576 k-points, spin-polarised): from 50 s (bands at 14 k-points) to 63 s (bands at 467 k-points) on 16 vCPUs, summing to 3.8 min.", "r²SCAN+U single point with density of states (12 atoms, 5×5×5 k-mesh, 10×10×10 k-mesh for the density of states, spin-polarised): 18 s on 16 vCPUs (AMD EPYC).", "r²SCAN+U+SOC single point with density of states (12 atoms, 5×5×5 k-mesh, 10×10×10 k-mesh for the density of states): 3.7 min on 16 vCPUs (Intel Xeon).", "r²SCAN+U+SOC single point with band energies (12 atoms, 5×5×5 k-mesh, bands at 19 k-points): 2.2 min on 16 vCPUs (Intel Xeon).", "Together these used 24 vCPU-hours."]}}